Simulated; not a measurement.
{"formula": "ScAlN2", "space_group": "Pmc2_1", "property": "pair of antisites", "of": {"defect": "Al and Sc on each other's sites", "charge": 0}, "method": {"name": "r²SCAN supercell, relaxed in a fixed cell", "program": "dft", "known_error": "It wasn't checked against measurement; in seven tests a larger cell changed it by up to 0.34 eV, and may change it by more where the two atoms aren't neighbours or leave their sites."}, "notes": ["Two nearby atoms of unlike elements, from among Al and Sc, were exchanged in a supercell of 96 atoms that repeats every 11.5 Å, and all atoms were relaxed in the fixed cell.", "Only the neutral defect was calculated, though in a crystal with a gap a charged one may cost less.", "The remaining notes are on the crystal's structure and ground state.", "The gap in r²SCAN is typically 20 to 30% too narrow, by our tests."], "caution": "Some of these results are doubtful; see the notes after them.", "values": {"energy_to_exchange_two_nearby_atoms_eV": -0.07}, "structure": {"cell": {"a": 3.323, "b": 5.904, "c": 4.952}, "sites": [["Sc", "2a", 0, 0.1755, 0], ["Al", "2b", 0.5, 0.3403, 0.4814], ["N", "2a", 0, 0.1831, 0.5643], ["N", "2b", 0.5, 0.3594, 0.1015]], "relaxed_in": "r²SCAN", "starting_structure": "an ordered model of a disordered alloy, made by putting other elements into a structure from the Materials Project or the Crystallography Open Database and relaxing it with the learned potential PET-OMat"}, "ground_state": {"method": "r²SCAN", "program": "dft", "energy_above_hull_meV_per_atom": 197, "magnetic_order": "none"}, "notes_on_the_results": {"notes": ["The cheapest pair is Al–Sc (3.31 Å), whose exchange takes −0.07 eV. Since that is below zero, the crystal is lower with some atoms exchanged than in this order.", "The mean distance to the atoms that were nearest to each site goes from 1.91 to 2.09 Å with Sc on Al's site (4 N) and from 2.10 to 1.92 Å with Al on Sc's site (4 N). The only distance that shortens by 0.4 Å or more, to under 3.6 Å, is N–N, from 3.61 to 3.15 Å.", "The crystal's gap in r²SCAN is 3.42 eV, and the swap leaves no level deep in it, and no free electrons or holes.", "A learned potential (PET-OMat) gave DFT its first guesses, and found no other low minimum by pushing the atoms around this pair, leaving aside any in which it goes back. Also relaxed: Al–Sc (3.47 Å), 0.02 eV higher; Al–Sc (3.06 Å), 0.12 eV higher; Al–Sc (3.21 Å), 0.15 eV higher.", "The remaining notes are on the crystal's structure and ground state.", "Another structure of this formula, one from the Materials Project in space group Pna2_1, lies 20 meV per atom below the crystal."]}, "run_times": {"this_property": ["The learned potential PET-OMat, relaxations of a supercell with an antisite pair (96 atoms, 4 defect positions): 34 s on 16 vCPUs (AMD EPYC).", "r²SCAN relaxation in a fixed cell, 5 runs (96 atoms, 4 k-points): from 19 s to 34 s (both of those: 4 steps) on 16 vCPUs, summing to 2.0 min.", "r²SCAN single point, 11 runs (96 atoms): from 22 s (4 k-points, spin-polarised) to 46 s (16 k-points) on 16 vCPUs (AMD EPYC), summing to 5.8 min.", "r²SCAN single point, 2 runs (8 atoms): 5 s (48 k-points) and 7 s (192 k-points) on 4 vCPUs (AMD EPYC).", "Together these used 2.2 vCPU-hours.", "Its runs, timed or not, include those on the perfect crystal."]}}